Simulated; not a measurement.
{"formula": "Pb(H2SO4)(HSO4)2", "space_group": "P-1", "property": "relaxed structure and formation energy", "method": {"name": "r²SCAN+rVV10", "program": "our DFT code", "known_error": "On layered crystals in our tests, it missed measured formation enthalpies by 0.08 eV per atom and volumes by 1.9% on average. Its competing phases and elements may have used any of our builds. Put on one zero, their energies agreed within 0.13 meV per atom in nine of ten, but about one magnetic run in fifty ended in another state."}, "notes": ["A learned potential took the relaxation's first steps, and DFT finished it. No distortion of lower symmetry was looked for, except any that an order of spins or orbitals brings, so the crystal may be unstable against one.", "The values with spin–orbit coupling rest on a further run, with no atom moved. All the others leave it out. In our tests on six compounds, our DFT code and VASP differed by 0.01 eV per atom on average in the coupling's effect on the formation energy.", "The hull is built from a list of measured and predicted phases of these elements, in the same method. Most of those were relaxed by a learned potential and then loosely by DFT, which in a few left the potential's cell as it was.", "Without spin–orbit coupling, which lowers free atoms of Tl, Pb, Bi and Po, the cohesive energy is too high.", "The formation energy leaves out zero-point energy, which matters with so much hydrogen.", "A label such as H1 counts that element's sites, in the structure's order.", "The formation energy is relative to fcc Pb, H₂ molecules, orthorhombic S₈ and O₂ molecules.", "Our list of phases has no other structure of this formula, so none was compared.", "The gap in r²SCAN+rVV10 is typically 20 to 30% too narrow, by our tests.", "With spin–orbit coupling a gap in r²SCAN+rVV10 is usually too narrow, so it needn't be nearer the real one than the gap without."], "structure": {"cell": {"a": 6.048, "b": 8.433, "c": 9.925, "alpha": 81.51, "beta": 83.32, "gamma": 70.95}, "sites": [["Pb", "2i", 0.0018, 0.2645, 0.4368], ["H", "2i", 0.017, 0.9724, 0.8692], ["H", "2i", 0.2528, 0.5822, 0.1181], ["H", "2i", 0.4458, 0.2175, 0.6731], ["H", "2i", 0.4961, 0.1543, 0.0754], ["S", "2i", 0.1229, 0.2241, 0.0568], ["S", "2i", 0.3426, 0.9897, 0.685], ["S", "2i", 0.383, 0.5417, 0.3145], ["O", "2i", 0.0119, 0.7167, 0.0607], ["O", "2i", 0.0424, 0.3214, 0.1711], ["O", "2i", 0.1454, 0.0365, 0.1054], ["O", "2i", 0.1635, 0.9717, 0.6065], ["O", "2i", 0.1768, 0.5021, 0.3872], ["O", "2i", 0.2914, 0.9457, 0.8323], ["O", "2i", 0.303, 0.1832, 0.6585], ["O", "2i", 0.3468, 0.7216, 0.3213], ["O", "2i", 0.3763, 0.2107, 0.0057], ["O", "2i", 0.3967, 0.5104, 0.1634], ["O", "2i", 0.3969, 0.5702, 0.6375], ["O", "2i", 0.4175, 0.099, 0.3572]], "relaxed_in": "r²SCAN+rVV10", "before_relaxation": {"source": "a guess, made by putting other elements into another crystal's structure, and relaxing or resizing it with learned potentials", "space_group": "P-1", "cell": {"a": 6.057, "b": 8.611, "c": 10.427, "alpha": 81.48, "beta": 83.57, "gamma": 70.89}, "sites": [["Pb", "2i", 0.002, 0.2639, 0.435], ["H", "2i", 0.0222, 0.9712, 0.8673], ["H", "2i", 0.2353, 0.5979, 0.1366], ["H", "2i", 0.4481, 0.2144, 0.6581], ["H", "2i", 0.4932, 0.1454, 0.0916], ["S", "2i", 0.1219, 0.2221, 0.0675], ["S", "2i", 0.3414, 0.9917, 0.6789], ["S", "2i", 0.3782, 0.5476, 0.3239], ["O", "2i", 0.0089, 0.7046, 0.0443], ["O", "2i", 0.0437, 0.305, 0.1829], ["O", "2i", 0.1372, 0.0373, 0.1011], ["O", "2i", 0.1616, 0.9725, 0.6056], ["O", "2i", 0.1768, 0.5026, 0.3925], ["O", "2i", 0.2922, 0.9544, 0.8201], ["O", "2i", 0.3039, 0.1816, 0.6494], ["O", "2i", 0.343, 0.7211, 0.3395], ["O", "2i", 0.3775, 0.2065, 0.0245], ["O", "2i", 0.3816, 0.5306, 0.1773], ["O", "2i", 0.3971, 0.565, 0.6387], ["O", "2i", 0.4191, 0.0966, 0.3605]]}}, "values": {"formation_energy_eV_per_atom": -1.351, "energy_above_hull_meV_per_atom": 5, "cohesive_energy_eV_per_atom": 4.14, "band_gap_eV": 5.82, "gap_is_direct": false, "least_direct_gap_eV": 5.86, "density_g_per_cm3": 3.51, "volume_Å3_per_atom": 11.8, "magnetic_order": "none", "formation_energy_with_spin_orbit_eV_per_atom": -1.331, "band_gap_with_spin_orbit_eV": 5.1, "least_direct_gap_with_spin_orbit_eV": 5.11, "dimensions_of_bonding": 2, "is_polar": false, "nearest_neighbours_Å": {"H–O": 1.0, "S–O": 1.43, "Pb–O": 2.49}, "neighbours": {"Pb": "9 O at 2.49 to 2.99 Å", "H1, H2, H3 and H4": "1 O at 1.00 to 1.03 Å, facing 1 O at 1.51 to 1.63 Å (O–H···O 168 to 174°)", "S1, S2 and S3": "4 O at 1.43 to 1.56 Å", "O1 and O6": "1 S at 1.43 to 1.48 Å", "O2, O11 and O12": "1 S at 1.44 Å and 1 Pb at 2.49 to 2.61 Å (S–O–Pb 138 to 177°)", "O3, O9 and O10": "1 H at 1.00 to 1.01 Å and 1 S at 1.53 to 1.55 Å", "O4 and O5": "1 S at 1.46 to 1.48 Å and 2 Pb at 2.52 to 2.73 Å", "O7": "1 H at 1.03 Å, 1 S at 1.56 Å and 1 Pb at 2.88 Å (S–O–Pb 99°)", "O8": "1 S at 1.47 Å and 1 Pb at 2.99 Å (S–O–Pb 93°)"}, "lowest_mixture_of_other_formulas": [{"formula": "H2SO4", "space_group": "P2_1/c", "share_of_atoms": 0.7, "formation_energy_eV_per_atom": -1.233, "structure_is_from": "the Materials Project"}, {"formula": "PbSO4", "space_group": "Pnma", "share_of_atoms": 0.3, "formation_energy_eV_per_atom": -1.642}], "energy_above_that_mixture_meV_per_atom": 5}, "notes_on_the_results": {"notes": ["Through its 9 O, Pb shares edges with 2 Pb and 2 S, and corners with 5 S. Through its 4 O, S1 shares a corner with 1 Pb. Through their 4 O, S2 and S3 each share an edge with 1 Pb, and corners with 2 Pb.", "The strongest bonds, judged by their lengths, form layers, and the shortest contact between those is H–O at 1.63 Å. Between atoms other than H it is O–O at 2.62 Å.", "The relaxed crystal is itself among the listed phases, one built by analogy with a form of SrH₄S₃O₁₂.", "No moments survive from a start with parallel spins.", "The band gap is indirect, from a point near k = (0.21, 0.21, 0.46) to the zone-boundary point k = (0, 0, 0.5). At their nearest, the two edges' k-points lie 0.24 Å⁻¹ apart. The least direct gap lies at a point near k = (0.12, 0.17, 0.53). Here k is in the reciprocal axes of the conventional cell."]}, "run_times": {"relaxation_and_ground_state": ["The learned potential PET-MAD, first guess at the structure, which DFT may not use (40 atoms): 20 s on 4 vCPUs (AMD EPYC).", "Our DFT code, r²SCAN+rVV10 single point, 2 runs (40 atoms): 9 s (12 k-points) and 27 s (24 k-points, spin-polarised) on 16 vCPUs (Intel Xeon).", "Our DFT code, r²SCAN+rVV10 relaxation, 2 runs (40 atoms): 31 s (90 k-points, 2 steps) and 44 s (24 k-points, 13 steps) on 16 vCPUs (Intel Xeon).", "Our DFT code, r²SCAN+rVV10 single point with band energies, 3 runs (40 atoms, 24 k-points): from 17 s (bands at 15 k-points) to 45 s (bands at 91 k-points) on 16 vCPUs (Intel Xeon), summing to 90 s.", "Our DFT code, r²SCAN+rVV10+SOC single point with band energies, 2 runs (40 atoms, 12 k-points): 34 s (with a search for the band edges over many further k-points) and 45 s (bands at 16 k-points) on 16 vCPUs (Intel Xeon).", "Together these used 76 vCPU-minutes."]}}